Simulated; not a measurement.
{"formula": "CaCu(CO3)2", "space_group": "P-1", "property": "Bader charges", "method": {"name": "r²SCAN+U (U = 3 eV on Cu), with Bader's analysis of the density", "program": "our DFT code", "known_error": "In our tests on over 100 crystals, our DFT code's and VASP's mean charges of an element differed by 0.01 e in the median, and by about 0.3 e at most, in perchlorates, where our DFT code's match a calculation with all the electrons."}, "notes": ["A Bader charge is not an oxidation state: in a salt it's usually smaller, and in an alloy it also counts how the atoms share the space.", "Our own script averages the atoms' charges, and gives any maximum of the density on a bond between two like atoms of a non-metal or metalloid to those atoms.", "The remaining notes are on the crystal's structure and ground state.", "In our tests on ten oxides and oxychlorides of divalent Cu, the gap in r²SCAN with a U missed measured ones by 0.4 eV on average, and was from 1.0 too narrow to 0.4 too wide.", "r²SCAN+U can choose the wrong magnetic order, or give one to a crystal that really has none.", "With a U, an order of the d orbitals can distort a crystal far more than it really does."], "caution": "The crystal's structure or ground state is in some doubt; see the notes after the results.", "structure": {"cell": {"a": 4.615, "b": 4.907, "c": 5.855, "alpha": 92.38, "beta": 109.8, "gamma": 117.13}, "sites": [["Ca", "1a", 0, 0, 0], ["Cu", "1g", 0, 0.5, 0.5], ["C", "2i", 0.4928, 0.2748, 0.7291], ["O", "2i", 0.2257, 0.3019, 0.7289], ["O", "2i", 0.2385, 0.4809, 0.2814], ["O", "2i", 0.4908, 0.0194, 0.7526]], "relaxed_in": "r²SCAN+U (U = 3 eV on Cu)", "starting_structure": "a calculated one from the Alexandria database"}, "values": {"mean_charges_e": {"Ca": 1.67, "Cu": 1.33, "C": 2.37, "O": -1.29}, "mean_basin_volumes_Å3": {"Ca": 11.9, "Cu": 9.4, "C": 3.1, "O": 13.4}}, "ground_state": {"method": "r²SCAN+U", "program": "our DFT code", "energy_above_hull_meV_per_atom": 4, "magnetic_order": "ferromagnetic", "kind_of_order_is_decided_in_this_method": false}, "notes_on_the_results": {"notes": ["The remaining notes are on the crystal's structure and ground state.", "The crystal's relaxation began in space group R-3 with 10 atoms in the primitive cell, and didn't keep that symmetry.", "The magnetic order is undecided, since an opposed order that is relaxed from the starting structure is too close to parallel spins to rank.", "The gap depends on the order: in r²SCAN+U and on the same k-points, another state, with opposed spins and no net moment, has a gap that is 0.08 eV wider.", "A state with opposed spins, in a cell of another shape, lies about as low, and the real crystal may be in it."]}, "run_times": {"this_property": ["Our DFT code, r²SCAN+U single point with Bader charges (10 atoms, 384 k-points, spin-polarised): 42 s on 16 vCPUs (AMD EPYC)."]}}